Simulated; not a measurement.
{"formula": "RaRhF5", "space_group": "Immm", "property": "spin–orbit splittings at the band edges", "method": {"name": "r²SCAN with spin–orbit coupling", "program": "dft", "known_error": "In our tests on 11 semiconductors with no atom heavier than tellurium, r²SCAN's split-off energies were typically 5% under the measured ones (in Carrier and Wei, arXiv:cond-mat/0403409), while its gaps are usually too narrow, and its spin splittings have had only one test against measurement (Sakano et al., arXiv:1205.3005)."}, "notes": ["The bands, and so the gap, were made self-consistent with spin–orbit coupling, with no atom moved.", "The crystal has an inversion, which with time reversal keeps every level twofold, so no band's spins are split.", "Coordinates of k are in the reciprocal axes of the conventional cell.", "The remaining notes are on the crystal's structure and ground state.", "Nearly all the compounds of Ra from which the hull is built are copies of like elements' compounds, so a missing competing phase is likelier than usual."], "caution": "The crystal's structure or ground state is in some doubt; see the notes after the results.", "values": {"r²SCAN_gap_without_the_coupling_eV": 0.48, "r²SCAN_gap_with_the_coupling_eV": 0.47, "valence_top_at": "zone-boundary point k = (0.5, 0, 0.5)", "conduction_bottom_at": "zone-boundary point k = (0, 0, 1)", "valence_split_off_energy_eV": 0.18, "valence_spin_splitting_meV": 0, "valence_spin_splitting_coefficient_α_eV_Å": 0, "conduction_spin_splitting_meV": 0, "conduction_spin_splitting_coefficient_α_eV_Å": 0}, "structure": {"cell": {"a": 4.137, "b": 6.049, "c": 8.399}, "sites": [["Ra", "2a", 0, 0, 0], ["Rh", "2c", 0.5, 0.5, 0], ["F", "2d", 0.5, 0, 0.5], ["F", "8l", 0, 0.2471, 0.3485]], "relaxed_in": "r²SCAN", "starting_structure": "a guess, made by putting other elements into another crystal's structure, with its cell estimated from like compounds, by learned potentials and a fit to DFT's volumes"}, "ground_state": {"method": "r²SCAN", "program": "dft", "energy_above_hull_meV_per_atom": 18, "magnetic_order": "none"}, "notes_on_the_results": {"notes": ["Without the coupling, the valence edge at the zone-boundary point k = (0.5, 0, 0.5) has three levels within 196 meV. With it, the second pair of levels there lies 217 meV lower than the first, and the third 288 meV lower. That fits one threefold level which the crystal field has split, with a split-off energy of 180 meV, though the levels' orbitals weren't examined. The coupling has the reverse of its sign in p orbitals, so papers often give this energy a minus sign.", "Without the coupling, the conduction edge isn't a threefold level that lies clear of the other bands, so it gets no split-off energy.", "The remaining notes are on the crystal's structure and ground state.", "The crystal's relaxation began in space group C2/c with 14 atoms in the primitive cell, and ended within 0.03 Å of the higher symmetry of space group Immm.", "In r²SCAN, a gap as narrow as this crystal's is often half the real one, or less."]}, "run_times": {"this_property": ["r²SCAN+SOC single point with band energies (7 atoms, 160 k-points, with a search for the band edges over many further k-points): 63 s on 16 vCPUs (Intel Xeon)."]}}